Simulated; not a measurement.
{"formula": "Cr2ZrTe4", "space_group": "C2/m", "property": "orbital make-up of the electronic states", "method": {"name": "r²SCAN+rVV10, with Löwdin's projections of the states", "program": "our DFT code", "known_error": "In our tests on 61 crystals, our DFT code and VASP agreed within 0.05 eV on a centre and 1 point on a share nine times in ten, but another choice of orbitals often changes a share by 10 to 60% of itself, and typically moves a centre by 0.1 eV, or by 0.3 for an early metal's d and 0.7 for a metal's p."}, "notes": ["Our DFT code projects the states on free atoms' orbitals, made orthogonal by Löwdin's method, and our own script averages over energy, so counts and shares are approximate.", "A shell's centre is the mean energy of the middle 80% of its filled states, over all its element's atoms, and its marks are the means around their 10% and 90% points. Its count includes its share of the bonds, so a formally empty shell has one too.", "Energies are from the Fermi level, and states are counted down to −17 eV. A shell may have gaps between its marks, so its centre is a mean and needn't be a level. Weight in a distant band can pull a mark far out, and the centre too.", "Densities of states are of both spins, and are converged to about 5%, except beside narrow peaks and in dips. Those at the Fermi level are averaged over about 0.1 eV, so beside a steep edge they take in its tail.", "The rest of the states lies in shells that aren't named, such as most elements' outer s, or in no orbital, as between the atoms. Most metals' empty p shells aren't projected on, so their neighbours' counts and shares take in part of that weight.", "These states are calculated without spin–orbit coupling, which would split Te 5p.", "The remaining notes are on the crystal's structure and ground state.", "r²SCAN+rVV10 can give a metal moments that are too large, or that the real one lacks, and can choose the wrong order.", "r²SCAN puts the magnetic metals Cr, Fe and Co too low in energy beside many of their compounds, so this crystal's energy above the hull may be too high."], "values": {"filled_shells": {"Cr 3d": {"electrons_per_atom": 4.9, "centre_eV": -2.37, "lower_mark_eV": -4.2, "upper_mark_eV": -1.0}, "Zr 4d": {"electrons_per_atom": 3.1, "centre_eV": -2.8, "lower_mark_eV": null, "upper_mark_eV": -0.3}, "Te 5s": {"electrons_per_atom": 1.8, "centre_eV": -11.79, "lower_mark_eV": -12.5, "upper_mark_eV": -9.7}, "Te 5p": {"electrons_per_atom": 4.5, "centre_eV": -3.45, "lower_mark_eV": -5.3, "upper_mark_eV": -1.6}}, "states_at_the_fermi_level_per_eV_per_atom": 0.37, "mean_states_per_eV_per_atom_in_ranges_from_the_fermi_level": {"−1.5 to 0 eV": 0.39, "−0.3 to 0 eV": 0.36, "0 to 0.3 eV": 0.41, "0 to 1.5 eV": 0.61}, "shares_at_the_fermi_level_percent": {"Zr 4d": 34, "Cr 3d": 31, "Te 5p": 27, "Te 5s": 3, "the rest": 5}, "states_at_the_fermi_level_per_eV_per_atom_of_its_element": {"Cr 3d": 0.41, "Zr 4d": 0.89, "Te 5s": 0.017, "Te 5p": 0.17}}, "structure": {"cell": {"a": 14.764, "b": 3.978, "c": 7.104, "beta": 118.1}, "sites": [["Cr", "4i", 0.257, 0, 0.2767], ["Zr", "2a", 0, 0, 0], ["Te", "4i", 0.1261, 0, 0.4567], ["Te", "4i", 0.3641, 0, 0.0338]], "relaxed_in": "r²SCAN+rVV10", "starting_structure": "a calculated one from the Alexandria database"}, "ground_state": {"method": "r²SCAN+rVV10", "program": "our DFT code", "energy_above_hull_meV_per_atom": 35, "magnetic_order": "ferromagnetic"}, "notes_on_the_results": {"notes": ["Part of Zr 4d lies far down, among the s bands, which pull its lower mark down to −7.5 eV, so that isn't given as a value.", "Within 1.5 eV of the Fermi level the density of states, per eV and atom and averaged over about 0.1 eV, is highest (0.89) at +1.45 eV. Within 1.5 eV of the Fermi level it is lowest (0.21) at −0.85 eV."]}, "run_times": {"this_property": ["Our DFT code, r²SCAN+rVV10 single point with density of states (7 atoms, 486 k-points, 3,179-point k-mesh for the density of states, spin-polarised): 2.0 min on 16 vCPUs (AMD EPYC)."]}}